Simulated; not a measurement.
{"formula": "SnGe4O9", "space_group": "C2", "property": "lattice thermal conductivity", "of": {"temperature_K": 600}, "method": {"name": "the phonons' Boltzmann equation by relaxation times, with three-phonon and isotope scattering, and wave-like tunnelling between branches, on forces from r²SCAN", "program": "The DFT code and phono3py 4.13, with our own scripts for the force constants", "known_error": "In our tests near 300 K, some in PBEsol, crystals that were too anharmonic for this method or had imaginary modes came out at 0.3 to 4 times the measured value."}, "notes": ["The crystal is taken as perfectly ordered, and any mixing of its elements on one kind of site, as in a solid solution, would usually lower the conductivity, and greatly if their masses differ widely.", "An element's sites are numbered in the order in which the structure lists them.", "Wavevectors q are in the reciprocal axes of the conventional cell.", "The values leave out spin–orbit coupling.", "The remaining notes are on the crystal's structure and ground state.", "The gap in r²SCAN is typically 20 to 30% too narrow, by our tests."], "caution": "Some of these results are doubtful; see the notes after them.", "structure": {"cell": {"a": 7.385, "b": 11.504, "c": 4.645, "beta": 114.76}, "sites": [["Sn", "2a", 0, 0, 0], ["Ge", "2a", 0, 0.708, 0], ["Ge", "2b", 0, 0.5318, 0.5], ["Ge", "4c", 0.2198, 0.3108, 0.3185], ["O", "2a", 0, 0.2709, 0], ["O", "4c", 0.1059, 0.8385, 0.8445], ["O", "4c", 0.1307, 0.5981, 0.8642], ["O", "4c", 0.1983, 0.4434, 0.4966], ["O", "4c", 0.22, 0.7045, 0.3933]], "relaxed_in": "r²SCAN", "starting_structure": "a calculated one from the Open Quantum Materials Database"}, "values": {"conductivity_W_per_m_K": null}, "ground_state": {"method": "r²SCAN", "program": "dft", "energy_above_hull_meV_per_atom": 73, "magnetic_order": "none"}, "notes_on_the_results": {"notes": ["The conductivity isn't settled, since the fitted force constants give imaginary phonons, among them one of 8i cm⁻¹ at q = (0, 1/3, 0) (in the Brillouin zone of C2), moving the atoms mostly along a, with 42% of its kinetic energy on Ge (21% on Ge3 and 11% on Ge2), 37% on Sn and 21% on O, which may be the fit's error or a real instability.", "With the imaginary modes simply left out, phono3py gives 1.8 W/(m K) at 600 K, as a mean over directions, with principal values from 1.3 to 2.4. That is by relaxation times and tunnelling, and without four-phonon scattering. It may be far off, and counts as no value. In our test in DFT, five real crystals with modes of up to 110i cm⁻¹ came out at 0.3 to 1.9 times their measured conductivities.", "A separate calculation of its harmonic spectrum, by frozen waves, found no imaginary mode at its own wavevectors."]}, "run_times": {"this_property": ["Drawing of randomly displaced supercells: 4 s on 4 vCPUs (Intel Xeon).", "r²SCAN single point, 98 runs: from 11 s (42 atoms, 4 k-points) to 33 s (70 atoms, 4 k-points) on 4 vCPUs (AMD EPYC), summing to 35 min.", "r²SCAN single point, 48 runs: from 9 s (56 atoms, 2×2×2 k-mesh) to 19 s (70 atoms, 2×2×2 k-mesh) on 16 vCPUs (AMD EPYC), summing to 9.6 min.", "r²SCAN DFPT permittivity and Born charges with their ground state (14 atoms, 54 k-points, further k-points of its own for the field's response): 11 s on 16 vCPUs (AMD EPYC).", "phono3py, harmonic phonons, after a fit of force constants to given forces (14 atoms, 770 q-points): 3.0 min on 16 vCPUs (AMD EPYC).", "phono3py, phonon Boltzmann transport by relaxation times with three-phonon scattering, after a fit of force constants to given forces (14 atoms, 770 q-points): 5.8 min on 16 vCPUs (AMD EPYC).", "Together these used 7.4 vCPU-hours."]}}